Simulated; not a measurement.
{"formula": "LiNbO2", "space_group": "R3m", "property": "surface energy and band edges", "of": {"face": "(0 1 -1 2)", "terminations": ["O, with Li at 0.38 Å beneath it as cut", "Nb, with O at 0.40 Å beneath it as cut"]}, "method": {"name": "r²SCAN on a slab", "program": "dft"}, "notes": ["The cut breaks 12.4 Li–O (2.08 to 2.18 Å), 12.4 Nb–Nb (2.90 Å) and 12.4 Nb–O (2.13 to 2.14 Å) bonds per nm², for the two new faces together.", "The slab's two sides differ, so its energy and stress are their means, and any pair of numbers is in the order of the terminations.", "The slab is bare and stoichiometric. A learned potential (PET-OMat) chose its cut.", "The remaining notes are on the crystal's structure and ground state.", "The gap in r²SCAN is typically 20 to 30% too narrow, by our tests."], "caution": "Some of these results are doubtful; see the notes after them.", "values": {"mean_surface_energy_J_per_m2": null, "ionisation_energy_eV": null, "electron_affinity_eV": null}, "structure": {"cell": {"a": 2.896, "c": 15.904}, "sites": [["Li", "3a", 0, 0, 0], ["Nb", "3a", 0, 0, 0.1717], ["O", "3a", 0, 0, 0.4216], ["O", "3a", 0, 0, 0.5889]], "relaxed_in": "r²SCAN", "starting_structure": "a calculated one from the Alexandria database", "slab": {"atoms": 40, "thickness_A": 23.9, "surface_cell": {"a": 2.9, "b": 5.56, "gamma": 90.0}}}, "ground_state": {"method": "r²SCAN", "program": "dft", "energy_above_hull_meV_per_atom": 26, "magnetic_order": "none"}, "notes_on_the_results": {"notes": ["Those differ slightly, which adds to the error of any difference between the runs, and can by itself fail a check.", "As cut, the slab has an electric field inside, from a polar cut or from charge that passes between its sides, and it wasn't relaxed. Another termination of this face needn't have one. Such a field tilts a slab's levels, and makes its energy depend on its thickness. So its figures are unreliable, and none is given as a value.", "The remaining notes are on the crystal's structure and ground state.", "The crystal lies 26 meV per atom above another structure of this formula, a measured one (COD 1008671) in space group P6_3/mmc."], "on_the_method": {"known_error": "None applies, since it gives no value."}}, "run_times": {"this_property": ["The learned potential PET-OMat, first guess at the structure, which DFT may not use (4 atoms): 9 s on 4 vCPUs (AMD EPYC).", "The learned potential PET-OMat, screening and relaxations of candidate slabs, 4 runs (at most 128 atoms): from 46 s (1 face) to 3.5 min (12 faces) on 16 vCPUs (AMD EPYC), summing to 6.9 min.", "r²SCAN single point, 2 runs (28 k-points, cell with vacuum): 37 s (24 atoms) and 59 s (32 atoms) on 4 vCPUs (AMD EPYC).", "r²SCAN single point, 5 runs (cell with vacuum): from 41 s (36 atoms, 28 k-points) to 3.1 min (36 atoms, 190 k-points) on 16 vCPUs (AMD EPYC), summing to 7.0 min.", "r²SCAN single point, 8 runs: from 7 s (4 atoms, 280 k-points) to 60 s (4 atoms, 5,320 k-points) on 4 vCPUs (AMD EPYC), summing to 3.4 min.", "r²SCAN single point, 10 runs: from 17 s (40 atoms, 28 k-points, cell with vacuum) to 2.5 min (52 atoms, 114 k-points, cell with vacuum) on 16 vCPUs (AMD EPYC), summing to 11 min.", "r²SCAN relaxation in a fixed cell, 3 runs (cell with vacuum): from 70 s (24 atoms, 24 k-points, 5 steps) to 3.5 min (32 atoms, 104 k-points, 5 steps) on 16 vCPUs (AMD EPYC), summing to 6.0 min.", "r²SCAN single point with band energies (32 atoms, 209 k-points, bands at 43 k-points, cell with vacuum): 2.3 min on 16 vCPUs (AMD EPYC).", "HSE06 single point with band energies (4 atoms, 256 k-points, bands at 2 k-points): 10 s on 16 vCPUs (AMD EPYC).", "r²SCAN single point with band energies, 2 runs (4 atoms, bands at 1 k-point): 4 s (196 k-points) and 5 s (256 k-points) on 4 vCPUs (AMD EPYC).", "r²SCAN single point with band energies (36 atoms, 190 k-points, bands at 59 k-points, cell with vacuum): 2.3 min on 16 vCPUs (AMD EPYC).", "HSE06 single point, 2 runs (24 atoms, 28 k-points, cell with vacuum): 3.1 to 6.5 min each on 16 vCPUs (AMD EPYC).", "r²SCAN relaxation in a fixed cell, 6 runs (cell with vacuum): from 17 s (24 atoms, 18 k-points, 6 steps) to 89 s (52 atoms, 52 k-points, 7 steps) on 16 vCPUs (AMD EPYC), summing to 4.6 min.", "HSE06 single point (36 atoms, 14 k-points, cell with vacuum): 90 s on 16 vCPUs (AMD EPYC).", "Together these used 14 vCPU-hours.", "These runs were for 4 cuts of its faces together."]}}